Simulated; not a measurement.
{"formula": "LiYbSb", "space_group": "Pnma", "property": "dilute substitutional solute", "of": {"solute": "Te"}, "method": {"name": "r²SCAN supercell, relaxed in a fixed cell and corrected for its strain", "program": "dft", "known_error": "In pure non-magnetic metals, plain r²SCAN missed 22 measured heats of solution by 0.13 eV on average and up to 0.5, 32 changes of volume by 0.6 Å³ and up to 3.8, with transition metals' the worst, and 18 bindings with a vacancy by 0.07 eV and up to 0.2, and all three heats at saturation were 0.3 to 0.7 eV too high; no compound was checked."}, "notes": ["One atom of Te took the place of one of Sb or Li in a supercell of 48 atoms that repeats every 11.1 Å, and the atoms were relaxed in the fixed cell. Each of two unlike sites was calculated.", "The values leave out spin–orbit coupling.", "The remaining notes are on the crystal's structure and ground state.", "r²SCAN binds trivalent Yb too weakly, by about 0.6 eV for each Yb atom beyond its usual error, and divalent YbCl₂ by 0.4, in our tests against measurement."], "caution": "The crystal's structure or ground state is in some doubt; see the notes after the results.", "structure": {"cell": {"a": 7.495, "b": 4.609, "c": 8.221}, "sites": [["Li", "4c", 0.1583, 0.25, 0.0741], ["Yb", "4c", 0.009, 0.25, 0.7072], ["Sb", "4c", 0.267, 0.25, 0.4033]], "relaxed_in": "r²SCAN", "starting_structure": "a calculated one from the Materials Project"}, "values": {"heat_of_solution_from_its_element_eV": null, "heat_of_solution_at_saturation_eV": null, "change_of_volume_Å3_per_solute_atom": null}, "ground_state": {"method": "r²SCAN", "program": "dft", "energy_above_hull_meV_per_atom": 0, "magnetic_order": "none"}, "notes_on_the_results": {"notes": ["With the Te on Yb, which might be the cheapest site, the cell gave no energy. The calculation didn't finish. So the numbers below are only as calculated, and none counts as a value.", "Its heat of solution on Sb is −3.23 eV, counted from trigonal Te (space group P3_121), so dissolving it gives off heat. That is for the growth of the host that favours the solute most, with a chemical potential, counted from the element at 0 K, of −3.17 eV for Sb, in equilibrium with elemental Li and elemental Yb. The heat would be 0.48 eV on Li, in the growth that favours each. So those differences needn't be site preferences. The Te prefers the site of Sb to that of Li by 4.53 eV where the host is grown poorest in Sb, and the site of Sb to that of Li by 1.13 eV where it is poorest in Li. At saturation the heat on Sb is 0.42 eV, with chemical potentials, counted from the elements at 0 K, of −3.59 eV for Te and −3.10 eV for Sb, in equilibrium with elemental Li and solid YbTe from the Materials Project. The higher the heat at saturation, the less dissolves.", "With the Te on Sb, relaxing moves the nearest atoms: 4 Li by 0.05 Å outwards on average; 5 Yb by 0.05 Å outwards. The Te ends 0.03 Å off the site, and as nearest neighbours has 4 Li at 2.79 to 3.06 Å and 5 Yb at 3.20 to 3.33 Å. By the cell's stress and the host's bulk modulus, each atom of Te would shrink the crystal by 0.5 Å³, or 2% of a mean atom's volume. This state has no moments, and no run started with one on the solute.", "On Li the Te would change the volume by +27.8 Å³, ends 0.51 Å off the site, and has 6 Yb at 3.06 to 3.29 Å and 4 Sb at 3.13 to 3.63 Å.", "No site between the atoms was calculated. Each cell that gave an energy was relaxed again after the Te had been pushed 0.3 Å off its place, so that no symmetry could hold it. That gained no more than 0.02 eV. A lower form may still have been missed. Zero-point motion and the entropy of vibrations are left out.", "The remaining notes are on the crystal's structure and ground state.", "r²SCAN puts ytterbium's filled 4f states too high, which often closes a gap. In that functional the crystal's electrons nearly fill whole bands, so the real one may well be a semiconductor.", "Spin–orbit coupling takes the ground state's density of states at the Fermi level from 0.26 to 5.15 per eV per atom. So large a change may come from a sharp peak, and is then unreliable."]}, "run_times": {"this_property": ["Choice of a supercell: 3 s on 16 vCPUs (AMD EPYC).", "r²SCAN single point, 8 runs: from 10 s (12 atoms, 512 k-points) to 9.9 min (48 atoms, 128 k-points, spin-polarised) on 16 vCPUs, summing to 17 min.", "r²SCAN relaxation in a fixed cell, 9 runs (48 atoms, 16 k-points): from 29 s (4 steps) to 6.0 min (spin-polarised, 7 steps) on 16 vCPUs, summing to 19 min.", "r²SCAN single point, with its SCF unconverged (48 atoms, 128 k-points, spin-polarised): 3.5 h on 16 vCPUs (Intel Xeon).", "r²SCAN single point, out of memory (48 atoms, 128 k-points, spin-polarised): 2 s on 32 vCPUs (Intel Xeon).", "r²SCAN single point, unfinished (48 atoms, 128 k-points, spin-polarised): 5.0 h on 16 vCPUs (AMD EPYC).", "Together these used 145 vCPU-hours.", "Its runs, timed or not, include those on the perfect crystal, but not any shared ones behind its elements' energies and its competing phases."]}}